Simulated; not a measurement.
{"formula": "Cd(OH)Cl", "space_group": "P6_3mc", "property": "surface energy and band edges", "of": {"face": "(1 0 -1 2)", "terminations": ["Cl, with half a plane of O at 0.43 Å, CdHCl (out of CdH2Cl) at 0.92 Å and Cd at 1.81 Å beneath it as cut", "H (out of CdH2Cl), with half a plane of O at 0.52 Å and Cd at 1.83 Å beneath it as cut"]}, "method": {"name": "r²SCAN+rVV10 on a slab", "program": "dft"}, "notes": ["The cut isn't flat, but goes round some atoms.", "The slab's two sides differ, so its energy and stress are their means, and any pair of numbers is in the order of the terminations.", "The slab is bare and stoichiometric. A learned potential (PET-OMat) chose its cut.", "The remaining notes are on the crystal's structure and ground state.", "The gap in r²SCAN+rVV10 is typically 20 to 30% too narrow, by our tests."], "caution": "Some of these results are doubtful; see the notes after them.", "values": {"mean_surface_energy_J_per_m2": null, "ionisation_energy_eV": null, "electron_affinity_eV": null}, "structure": {"cell": {"a": 3.674, "c": 10.079}, "sites": [["Cd", "2b", "1/3", "2/3", 0], ["O", "2a", 0, 0, 0.0773], ["H", "2a", 0, 0, 0.1735], ["Cl", "2b", "1/3", "2/3", 0.3311]], "relaxed_in": "r²SCAN+rVV10", "starting_structure": "a measured one from the Crystallography Open Database", "slab": {"atoms": 48, "thickness_A": 16.1, "surface_cell": {"a": 3.67, "b": 11.92, "gamma": 90.0}}}, "ground_state": {"method": "r²SCAN+rVV10", "program": "dft", "energy_above_hull_meV_per_atom": 0, "magnetic_order": "none"}, "notes_on_the_results": {"notes": ["As cut, the slab has an electric field inside, from a polar cut or from charge that passes between its sides, and it wasn't relaxed. Another termination of this face needn't have one. Such a field tilts a slab's levels, and makes its energy depend on its thickness. So its figures are unreliable, and none is given as a value.", "The cut breaks 4.6 Cd–Cl (2.72 Å) and 4.6 Cd–O (2.26 Å) bonds per nm², besides 13.7 H–Cl (2.65 Å) contacts, for the two new faces together."], "on_the_method": {"known_error": "None applies, since it gives no value."}}, "run_times": {"this_property": ["The learned potential PET-OMat, first guess at the structure, which DFT may not use (8 atoms): 17 s on 4 vCPUs (AMD EPYC).", "The learned potential PET-OMat, screening and relaxations of candidate slabs, 5 runs (at most 128 atoms): from 45 s (1 face) to 10 min (13 faces) on 16 vCPUs (AMD EPYC), summing to 19 min.", "r²SCAN+rVV10 relaxation in a fixed cell, 2 runs (10 k-points, cell with vacuum): 23 s (32 atoms, 6 steps) and 33 s (48 atoms, 5 steps) on 16 vCPUs (AMD EPYC).", "r²SCAN+rVV10 single point, 11 runs: from 7 s (8 atoms, 108 k-points) to 2.2 min (8 atoms, 1,875 k-points) on 4 vCPUs (AMD EPYC), summing to 7.0 min.", "r²SCAN+rVV10 single point, 9 runs: from 18 s (24 atoms, 225 k-points, cell with vacuum) to 4.4 min (88 atoms, 45 k-points, cell with vacuum) on 16 vCPUs (AMD EPYC), summing to 11 min.", "r²SCAN+rVV10 single point with band energies (48 atoms, 12 k-points, bands at 21 k-points, cell with vacuum): 44 s on 16 vCPUs (AMD EPYC).", "r²SCAN+rVV10 single point with band energies, 2 runs (8 atoms, bands at 1 k-point): 6 s (72 k-points) and 7 s (50 k-points) on 4 vCPUs (AMD EPYC).", "HSE06 single point with band energies (8 atoms, 50 k-points, bands at 2 k-points): 13 s on 16 vCPUs (AMD EPYC).", "HSE06 single point (32 atoms, 8 k-points, cell with vacuum): 75 s on 16 vCPUs (AMD EPYC).", "Together these used 9.4 vCPU-hours.", "These runs were for 5 cuts of its faces together."]}}